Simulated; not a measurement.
{"title": "Co-reactant's ligand exchange, on hydroxylated β-Ga₂O₃(010), with 5.8 terminal OH and 5.8 bridging OH per nm²: first GaMe₃ binds at O–H and loses Me as CH₄; and in this step H₂O replaces the grafted group's Me with OH, releasing CH₄", "sort": "co-reactant's ligand exchange", "process": "Steps of this sort occur in a co-reactant's half-cycle of atomic layer deposition. These molecules and this surface are one of many combinations that were calculated for comparison, and need not be a working process.", "equation": "O–GaMe₂* + H₂O → O–GaMe(OH)* + CH₄", "notation": "A star marks what is bound to the surface. The atoms before a grafted atom count the surface's hydrogens that its ligands have taken, and it may be bonded to more. Me is methyl.", "surface": "hydroxylated β-Ga₂O₃(010), with 5.8 terminal OH and 5.8 bridging OH per nm², carrying the product of O–H* + GaMe₃ → O–GaMe₂* + CH₄. Its Ga atom is bonded to one O and one OH of the face's own", "molecules": ["GaMe₃, trimethylgallium (TMGa)", "H₂O, water", "CH₄, methane"], "series": [{"series": "on several surfaces: first GaMe₃ binds at X–H and loses Me as CH₄; and in this step H₂O replaces the grafted group's Me with OH, releasing CH₄", "what_changes": "the surface", "here": "hydroxylated β-Ga₂O₃(010), with 5.8 terminal OH and 5.8 bridging OH per nm²"}, {"series": "on hydroxylated β-Ga₂O₃(010), with 5.8 terminal OH and 5.8 bridging OH per nm²: first GaL₃ binds at O–H and loses L as HL; and in this step H₂O replaces the grafted group's L with OH, releasing HL", "what_changes": "the ligand L", "here": "Me"}, {"series": "on hydroxylated β-Ga₂O₃(010), with 5.8 terminal OH and 5.8 bridging OH per nm²: H₂O replaces one Me of grafted GaMe₃", "what_changes": "the number of ligands lost to the surface before", "here": 1}], "method": {"slab": "The slab was cut from the bulk crystal, with 6 planes, of which the lowest 2 are held. Water was split on it, at places that were sought with the learned potential PET-MAD and ranked in r²SCAN+rVV10. Its back has the same ending, which is held too. The cell has r²SCAN+rVV10's own lattice constants. For this record DFT relaxed all but the 64 held atoms of the slab's 176 (Ga₄₉C₂H₃₇O₈₈), in a periodic cell of 11.59 by 12.21 Å at 104° (1.37 nm²) that is 27.5 Å high.", "dft": "Plane-wave PAW DFT in our DFT code, with a cutoff of 540 eV (around which the plane waves fade out), the Γ point alone, Gaussian smearing of 0.01 eV and a dipole correction. Each gas is one molecule in a box, at the same cutoff. Structures were converged on r²SCAN+rVV10's own forces, to 0.03 eV/Å unless a doubt says otherwise, by our optimiser, in which a learned potential only chooses the next point. Each energy is then a single point with a search for lower electronic states, magnetic ones included. The values in HSE06-D3(BJ), rev-vdW-DF2, RPBE and ωB97M-V are such single points on r²SCAN+rVV10's structures, and not those methods' own minima or saddles. RPBE has no dispersion term, so can put a state that dispersion binds, as it does a large adsorbed molecule, far too high.", "search": "Paths were searched with the potential PET-MAD (PET-MAD-S 1.6, learned from r²SCAN without spin), with D3(BJ) added. From 8 choices of reacting atoms it relaxed 224 poses with the bonds half made, tried to climb from 32 of them to saddles, and drove the bonds from 20 other starts, and found 44 paths, repeats included. The choices were of these sorts: at the grafted Ga, with the molecule's hydrogen going straight to the Me; at the grafted Ga, with the molecule's proton passed on by an OH bonded to two Ga; at the grafted Ga, with the molecule's proton passed on by an OH bonded to one Ga. A second learned potential made 178 further searches for saddles and relaxed 200 poses of the adsorbed gas. The path that is given began as the second potential's proposal. 6 of the lowest paths were then tried in DFT. The record gives one that runs downhill from the gas if there is one, and otherwise the lowest, preferring those without side reactions. Each saddle has a negative curvature in DFT, and was followed down on both sides. A lower path, or another reaction altogether, may exist. Any barrier between the gas and the path's start wasn't searched for in DFT.", "zero_point_terms": "They are harmonic, from the vibrations of 15 atoms at and around the reacting bonds, with all the others held. Each is for r²SCAN+rVV10's own states, and needn't suit a method whose value is between others.", "warnings": "The optimiser's points go through the program's interface for dynamics, which can warn of a trajectory's energy whenever the search jumps to an unrelated structure. A real change of electronic state at a given structure shows against its single point, and is then listed as a doubt."}, "known_errors": ["This sort of step missed our check against measurements. Against 4 measured apparent activation energies, of silanes with silica's OH and of water with Al–CH₃, with zero-point terms added, r²SCAN+rVV10 was off by 0.27 eV on average (31% of their mean size), and too low in 2. On the same structures the error was 0.26 eV (30%) in HSE06-D3(BJ), 0.28 eV (33%) in rev-vdW-DF2, 0.48 eV (56%) in RPBE. Of 5 differences over 0.3 eV between those cases, r²SCAN+rVV10 had the right sign in 3, and was off by 0.45 eV (55%) on average. One reference was measured in supercritical CO₂, and one is our slope through two measured rates. No barrier of a metal precursor, or on a nitride, was checked. As a rough test of energies, one molecule's ligand exchanges in r²SCAN+rVV10 released this share of a whole cycle's measured heat, which includes the film's condensation: 72% for Al₂O₃.", "In 97 random steps of this kind, searched with one potential, a second search with twice the tries found a path more than 0.1 eV lower, or one with no barrier, in 16, where barriers averaged 0.9 eV. Three slower ones hadn't ended, and neither search can find a mechanism that wasn't among its routes.", "On our structures, mostly of non-metals, VASP's single points repeated 133 of r²SCAN+rVV10's barriers to 0.008 eV on average (1% of their mean size), and 159 reaction energies to 0.012 eV (1%). A finer k-mesh moved such values by under 0.01 eV on average (under 1%), and by 0.17 eV at most.", "Energies are electronic ones, extrapolated to no smearing, with no zero-point, thermal or entropy terms and no spin–orbit coupling. They hold for this slab and coverage, and the slab's size wasn't varied for this case."], "reacting_bonds": {"site_and_mechanism": "at the grafted Ga, with the molecule's hydrogen going straight to the Me", "bonds_to_form": ["H178–C173", "Ga168–O177"], "bonds_to_break": ["O177–H178", "Ga168–C173"]}, "outcome": "One saddle was found on the path.", "values": [{"quantity": "barrier", "definition": "The energy of the saddle less that of the adsorbed complex. The path itself starts 0.23 eV above the latter, and no barrier between those two was calculated.", "eV": {"r²SCAN+rVV10": 0.9, "HSE06-D3(BJ)": 0.95, "rev-vdW-DF2": 0.87, "RPBE": 0.8, "ωB97M-V": 1.02}, "agreement": "The slab's 4 methods with dispersion span 0.15 eV, or 17% of r²SCAN+rVV10's value.", "zero_point_term_to_add_eV": {"r²SCAN+rVV10": -0.13}}, {"quantity": "saddle's energy from the gas", "definition": "The energy of the saddle less that of the reactants apart. It's negative where the saddle lies below the gas's level.", "eV": {"r²SCAN+rVV10": -0.07, "HSE06-D3(BJ)": 0.18, "rev-vdW-DF2": 0.11, "RPBE": 0.73, "ωB97M-V": 0.17}, "agreement": "The slab's 4 methods with dispersion disagree on the sign, and span 0.25 eV. RPBE, without dispersion, has the opposite sign to r²SCAN+rVV10.", "zero_point_term_to_add_eV": {"r²SCAN+rVV10": 0.0}}, {"quantity": "reverse barrier", "definition": "The energy of the saddle less that of the path's end.", "eV": {"r²SCAN+rVV10": 1.16, "HSE06-D3(BJ)": 1.24, "rev-vdW-DF2": 1.25, "RPBE": 1.62, "ωB97M-V": 1.3}, "agreement": "The slab's 4 methods with dispersion span 0.14 eV, or 12% of r²SCAN+rVV10's value.", "zero_point_term_to_add_eV": {"r²SCAN+rVV10": -0.06}}, {"quantity": "adsorption energy", "definition": "The energy of the adsorbed complex less that of the reactants apart. It's negative where the gas binds, before it reacts. Only places near the reacting sites were searched.", "eV": {"r²SCAN+rVV10": -0.97, "HSE06-D3(BJ)": -0.77, "rev-vdW-DF2": -0.76, "RPBE": -0.07, "ωB97M-V": -0.85}, "agreement": "The slab's 4 methods with dispersion agree on the sign, and span 0.21 eV, or 22% of r²SCAN+rVV10's value. RPBE, without dispersion, has the same sign as r²SCAN+rVV10.", "zero_point_term_to_add_eV": {"r²SCAN+rVV10": 0.13}}, {"quantity": "reaction energy", "definition": "The energy of the products apart less that of the reactants apart. It's negative where the step releases energy. The surface after was relaxed from this path's end, and may not be in its lowest form.", "eV": {"r²SCAN+rVV10": -1.08, "HSE06-D3(BJ)": -0.92, "rev-vdW-DF2": -1.03, "RPBE": -0.96, "ωB97M-V": -1.0}, "agreement": "The slab's 4 methods with dispersion agree on the sign, and span 0.16 eV, or 15% of r²SCAN+rVV10's value. RPBE, without dispersion, has the same sign as r²SCAN+rVV10.", "zero_point_term_to_add_eV": {"r²SCAN+rVV10": 0.03}}, {"quantity": "reaction energy to the lowest product found", "definition": "The same equation's energy, to the lowest product of a separate search over sites and conformers, which a learned potential proposed and DFT relaxed. No path to that product was calculated. This case's series take this value. Its route or site, before it relaxed: at the grafted Ga, with the molecule's proton passed on by an OH bonded to two Ga. In it O156 is bonded to H178, Ga168 and Ga128; Ga168 is bonded to O138, O177, C173 and O156; O177 is bonded to H179, Ga168 and Ga127; H178 is bonded to O156.", "eV": {"r²SCAN+rVV10": -1.77, "HSE06-D3(BJ)": -1.6, "rev-vdW-DF2": -1.6, "RPBE": -1.63, "ωB97M-V": -1.72}, "agreement": "The slab's 4 methods with dispersion agree on the sign, and span 0.17 eV, or 10% of r²SCAN+rVV10's value. RPBE, without dispersion, has the same sign as r²SCAN+rVV10."}, {"quantity": "reaction energy before anything leaves", "definition": "The energy of the path's end less that of the reactants apart.", "eV": {"r²SCAN+rVV10": -1.22, "HSE06-D3(BJ)": -1.06, "rev-vdW-DF2": -1.14, "RPBE": -0.89, "ωB97M-V": -1.14}, "agreement": "The slab's 4 methods with dispersion agree on the sign, and span 0.16 eV, or 13% of r²SCAN+rVV10's value. RPBE, without dispersion, has the same sign as r²SCAN+rVV10.", "zero_point_term_to_add_eV": {"r²SCAN+rVV10": 0.06}}, {"quantity": "desorption energy of what leaves", "definition": "The energy of the products apart less that of the path's end. It includes the surface's relaxation afterwards, and no barrier to it was searched for.", "eV": {"r²SCAN+rVV10": 0.14, "HSE06-D3(BJ)": 0.14, "rev-vdW-DF2": 0.1, "RPBE": -0.07, "ωB97M-V": 0.14}, "agreement": "The slab's 4 methods with dispersion agree on the sign, and span 0.04 eV, or 29% of r²SCAN+rVV10's value. RPBE, without dispersion, has the opposite sign to r²SCAN+rVV10.", "zero_point_term_to_add_eV": {"r²SCAN+rVV10": -0.03}}], "rate_constants": {"about": "log₁₀ of rates in s⁻¹ over one saddle at one site, by harmonic transition-state theory. Each takes its method's energies, and r²SCAN+rVV10's quantum vibrations of the atoms that the zero-point terms cover, with those under 50 cm⁻¹ raised to that. The spread is that of the methods with dispersion. It isn't the whole error, since tunnelling, other paths, anharmonic motion and the other atoms' entropy are left out. None is given where a barrier is too low for the theory, or from a molecule that the method binds by under 3kT. They haven't been checked against measurements, and aren't rates of growth or etching.", "tables": [{"of": "From the gas over the saddle. It's for a free site and an ideal gas at 1 Torr, and holds while adsorbed molecules mostly desorb again. None is given where they would mostly fill the site.", "rates": [{"celsius": 100, "log10_per_second": {"r²SCAN+rVV10": null, "HSE06-D3(BJ)": -0.5, "rev-vdW-DF2": 0.5, "RPBE": -7.9, "ωB97M-V": -0.3}}, {"celsius": 200, "log10_per_second": {"r²SCAN+rVV10": 2.6, "HSE06-D3(BJ)": 0.0, "rev-vdW-DF2": 0.7, "RPBE": -5.9, "ωB97M-V": 0.1}, "spread_in_decades": 2.6}, {"celsius": 300, "log10_per_second": {"r²SCAN+rVV10": 2.4, "HSE06-D3(BJ)": 0.3, "rev-vdW-DF2": 0.9, "RPBE": -4.6, "ωB97M-V": 0.4}, "spread_in_decades": 2.1}, {"celsius": 400, "log10_per_second": {"r²SCAN+rVV10": 2.3, "HSE06-D3(BJ)": 0.5, "rev-vdW-DF2": 1.0, "RPBE": -3.6, "ωB97M-V": 0.6}, "spread_in_decades": 1.8}]}, {"of": "From the adsorbed complex over the saddle. The molecule can desorb instead, so this doesn't rank gases by how readily they react.", "rates": [{"celsius": 100, "log10_per_second": {"r²SCAN+rVV10": 2.3, "HSE06-D3(BJ)": 1.5, "rev-vdW-DF2": 2.6, "RPBE": null, "ωB97M-V": 0.6}, "spread_in_decades": 2.0}, {"celsius": 200, "log10_per_second": {"r²SCAN+rVV10": 4.5, "HSE06-D3(BJ)": 3.9, "rev-vdW-DF2": 4.8, "RPBE": null, "ωB97M-V": 3.2}, "spread_in_decades": 1.6}, {"celsius": 300, "log10_per_second": {"r²SCAN+rVV10": 5.9, "HSE06-D3(BJ)": 5.4, "rev-vdW-DF2": 6.2, "RPBE": null, "ωB97M-V": 4.9}, "spread_in_decades": 1.3}, {"celsius": 400, "log10_per_second": {"r²SCAN+rVV10": 7.0, "HSE06-D3(BJ)": 6.5, "rev-vdW-DF2": 7.1, "RPBE": null, "ωB97M-V": 6.0}, "spread_in_decades": 1.1}]}, {"of": "Backwards from the path's end over the saddle. The molecule can desorb instead, so this doesn't rank gases by how readily they react.", "rates": [{"celsius": 100, "log10_per_second": {"r²SCAN+rVV10": -4.3, "HSE06-D3(BJ)": -5.5, "rev-vdW-DF2": null, "RPBE": null, "ωB97M-V": -6.3}}]}]}, "states": {"about": "All of these are r²SCAN+rVV10's, unless a key names another method. An atom's number is its place in the cell, and a bonded neighbour is any atom within about 1.3 times the sum of the covalent radii, which at a saddle can be a mere contact. Energies count from the surface before the step, with any arriving gas far away. An imaginary wavenumber is from DFT's curvature along a direction that the optimiser's model gave, so its size is a lower limit. Stiff vibrations are the harmonic ones above 1300 cm⁻¹, of the atoms around the reacting bonds alone. A slab's gap and edges are those of the whole thin slab at its k-points, surface states and underside included, so they aren't the material's own. Where a molecule has no bound empty level, its LUMO is a state of its box. The dipole is the whole cell's, and is positive where its positive end is on top.", "in_order": [{"state": "the surface before the step", "is": "a minimum", "lengths_Å": {"Ga168–C173": 1.97}, "bonded_neighbours_Å": {"Ga168": "O138 1.93, O156 2.00, C169 1.96, C173 1.97", "C173": "H176 1.09, H174 1.09, H175 1.09, Ga168 1.97"}, "bader_charges_e": {"Ga168": 1.57, "C173": -0.41}, "gap_eV": {"r²SCAN+rVV10": 3.14, "HSE06-D3(BJ)": 4.09}, "band_edges_from_the_vacuum_eV": {"r²SCAN+rVV10": {"highest_filled": -6.5, "lowest_empty": -3.36}, "HSE06-D3(BJ)": {"highest_filled": -7.09, "lowest_empty": -3.0}}, "dipole_e_Å": 0.03}, {"state": "the arriving gas", "is": "a molecule of H₂O", "lengths_Å": {"O177–H178": 0.96}, "stiff_vibrations_per_cm": [1642, 3811, 3913], "bonded_neighbours_Å": {"O177": "H178 0.96, H179 0.96", "H178": "O177 0.96"}, "bader_charges_e": {"O177": -1.13, "H178": 0.57}, "homo_lumo_gap_eV": {"r²SCAN+rVV10": 7.22, "HSE06-D3(BJ)": 7.97}}, {"state": "the adsorbed complex", "is": "a minimum off the path, the lowest that was found with the gas whole, which may lie at another site", "energy_eV": -0.97, "lengths_Å": {"O177–H178": 0.98, "O177–Ga126": 2.08, "H178–Ga126": 2.47}, "bonded_neighbours_Å": {"Ga126": "O154 1.92, O131 1.92, O106 1.93, O138 1.97, O177 2.08, O114 2.13", "O177": "H178 0.98, H179 0.98, Ga126 2.08", "H178": "O177 0.98"}, "bader_charges_e": {"Ga126": 2.03, "O177": -1.22, "H178": 0.62, "sum over the atoms from the gas": 0.03}, "gap_eV": {"r²SCAN+rVV10": 3.02, "HSE06-D3(BJ)": 3.97}, "dipole_e_Å": 0.01, "other_bonds_since_the_reactants": "Ga126–O177 formed"}, {"state": "the path's start", "is": "a minimum", "energy_eV": -0.74, "lengths_Å": {"H178–C173": 2.55, "Ga168–O177": 3.33, "O177–H178": 0.96, "Ga168–C173": 1.99}, "other_bonds_since_the_reactants": "Ga126–O177 formed"}, {"state": "the saddle", "is": "a saddle", "energy_eV": -0.07, "lengths_Å": {"H178–C173": 1.34, "Ga168–O177": 2.96, "O177–H178": 1.31, "Ga168–C173": 2.21}, "angles_deg": {"O177–H178–C173": 170, "Ga168–C173–H178": 69, "H178–O177–Ga168": 41, "C173–Ga168–O177": 60}, "imaginary_wavenumber_per_cm": 1000, "bonded_neighbours_Å": {"Ga168": "O138 1.83, O156 1.94, C169 1.94, C173 2.21", "C173": "H174 1.09, H175 1.10, H176 1.10, H178 1.34, Ga168 2.21", "O177": "H179 0.97, Ga126 1.96", "H178": "C173 1.34"}, "bader_charges_e": {"Ga168": 1.65, "C173": -0.46, "O177": -1.21, "H178": 0.43}, "gap_eV": {"r²SCAN+rVV10": 3.49, "HSE06-D3(BJ)": 4.69}, "dipole_e_Å": 0.37, "other_bonds_since_the_reactants": "Ga126–O177 formed"}, {"state": "the path's end", "is": "a minimum", "energy_eV": -1.22, "lengths_Å": {"H178–C173": 1.09, "Ga168–O177": 1.94, "O177–H178": 2.7, "Ga168–C173": 3.76}, "bonded_neighbours_Å": {"Ga168": "O138 1.82, O177 1.94, O156 2.02, C169 1.93", "C173": "H174 1.09, H175 1.09, H176 1.09, H178 1.09", "O177": "H179 0.96, Ga168 1.94, Ga126 2.11", "H178": "C173 1.09"}, "bader_charges_e": {"Ga168": 1.71, "C173": -0.01, "O177": -1.26, "H178": 0.0}, "gap_eV": {"r²SCAN+rVV10": 3.46, "HSE06-D3(BJ)": 4.68}, "dipole_e_Å": 0.25, "other_bonds_since_the_reactants": "Ga126–O177 formed"}, {"state": "the surface after the step", "is": "a minimum", "lengths_Å": {"Ga168–O177": 1.94}, "stiff_vibrations_per_cm": [1446, 1457, 3030, 3114, 3143, 3774, 3820], "bonded_neighbours_Å": {"Ga168": "O138 1.82, O177 1.94, O156 2.01, C169 1.93", "O177": "H179 0.96, Ga168 1.94, Ga126 2.12"}, "bader_charges_e": {"Ga168": 1.71, "O177": -1.26}, "gap_eV": {"r²SCAN+rVV10": 3.46, "HSE06-D3(BJ)": 4.68}, "band_edges_from_the_vacuum_eV": {"r²SCAN+rVV10": {"highest_filled": -6.58, "lowest_empty": -3.11}, "HSE06-D3(BJ)": {"highest_filled": -7.43, "lowest_empty": -2.75}}, "dipole_e_Å": 0.23, "other_bonds_since_the_reactants": "Ga126–O177 formed"}, {"state": "the leaving gas", "is": "a molecule of CH₄", "lengths_Å": {"H178–C173": 1.09}, "bonded_neighbours_Å": {"C173": "H178 1.09, H174 1.09, H175 1.09, H176 1.09", "H178": "C173 1.09"}, "bader_charges_e": {"C173": 0.02, "H178": -0.01}, "homo_lumo_gap_eV": {"r²SCAN+rVV10": 9.73, "HSE06-D3(BJ)": 10.18}}]}, "structures": {"about": "Positions in Å of the reacting groups and the atoms that hold them, with the vacuum along +z. The slab is periodic in its plane, so two bonded atoms may be printed a cell apart. The minima and saddles are r²SCAN+rVV10's.", "the path's start": "Ga126 -2.65 4.02 15.62; O138 -2.86 5.94 15.81; O156 -1.16 7.83 17.17; Ga168 -2.77 6.75 17.54; C169 -4.20 7.97 18.07; C173 -2.10 5.64 19.06; H174 -2.30 6.24 19.95; H175 -2.51 4.65 19.28; H176 -1.01 5.54 18.99; O177 -4.06 3.69 17.25; H178 -3.82 4.03 18.12; H179 -3.95 2.72 17.25", "the saddle": "Ga126 -2.70 4.02 15.68; O138 -2.83 6.02 15.73; O156 -1.22 7.79 17.18; Ga168 -2.94 6.90 17.34; C169 -4.25 8.03 18.19; C173 -2.58 5.53 19.04; H174 -3.29 5.89 19.79; H175 -2.21 4.56 19.37; H176 -1.68 6.16 19.09; O177 -3.88 4.10 17.24; H178 -3.24 4.90 18.06; H179 -3.94 3.21 17.60", "the path's end": "Ga126 -2.61 4.03 15.67; O138 -2.83 5.97 15.51; O156 -1.39 7.54 17.15; Ga168 -3.14 6.54 17.21; C169 -4.24 7.67 18.34; C173 -0.86 5.44 19.99; H174 -0.91 6.18 20.79; H175 -0.27 4.60 20.32; H176 -0.40 5.89 19.11; O177 -3.36 4.64 17.55; H178 -1.87 5.10 19.74; H179 -4.22 4.40 17.88"}, "run_times": ["search for the lowest product with the learned potential PET-MAD and D3(BJ), 2 runs (179 to 181 atoms): 621 to 780 s each on 16 vCPUs (AMD EPYC, Intel Xeon).", "first guesses at the step's saddles with the learned potential PET-MAD and D3(BJ), 2 runs (179 to 181 atoms): 530 to 576 s each on 16 vCPUs (AMD EPYC).", "relaxations with a learned potential, and not DFT, 3 runs (174 to 179 atoms): 27 to 55 s each on one shared H100.", "checks of the proposed structures with the learned potential PET-MAD and D3(BJ), 3 runs (179 to 181 atoms): 42 to 362 s each on 8 vCPUs (AMD EPYC, Intel Xeon).", "r²SCAN+rVV10 relaxation in our DFT code, with the learned potential PET-MAD choosing the steps, 15 runs (168 to 179 atoms): 39 to 91 s each on 16 vCPUs (AMD EPYC, Intel Xeon).", "r²SCAN+rVV10 single point in our DFT code, with a search for lower electronic states, 18 runs (168 to 179 atoms): 55 to 124 s each on 16 vCPUs (AMD EPYC, Intel Xeon).", "r²SCAN+rVV10 relaxation of a molecule in our DFT code, with the learned potential PET-MAD choosing the steps, 4 runs (3 to 13 atoms): 12 to 44 s each on 8 vCPUs (AMD EPYC).", "r²SCAN+rVV10 single point of a molecule in our DFT code, with a search for lower electronic states, 4 runs (3 to 13 atoms): 15 to 37 s each on 8 vCPUs (AMD EPYC).", "search for the step's paths with the learned potential PET-MAD and D3(BJ) (179 atoms): 6,668 s on 16 vCPUs (AMD EPYC).", "searches for saddles and their ends with a learned potential, and not DFT, 3 runs (179 atoms): 58 to 444 s each on one shared H100.", "turning groups about their bonds, with no energies: 4 s on 4 vCPUs (Intel Xeon).", "r²SCAN+rVV10 search for saddles and their ends in our DFT code, with the learned potential PET-MAD choosing the steps (179 atoms): 1,507 s on 16 vCPUs (AMD EPYC).", "rev-vdW-DF2 single point in our DFT code, with a search for lower electronic states, 2 runs (174 to 176 atoms): 61 to 63 s each on 16 vCPUs (AMD EPYC).", "RPBE single point in our DFT code, with a search for lower electronic states, 2 runs (174 to 176 atoms): 38 to 56 s each on 16 vCPUs (AMD EPYC, Intel Xeon).", "HSE06-D3(BJ) single point in our DFT code, with a search for lower electronic states, 2 runs (174 to 176 atoms): 16 to 17 s each on one H200.", "ωB97M-V single point in our DFT code, with a search for lower electronic states, 2 runs (174 to 176 atoms): 33 s each on one H200.", "rev-vdW-DF2 single point of a molecule in our DFT code, with a search for lower electronic states, 2 runs (3 to 5 atoms): 11 to 16 s each on 8 vCPUs (AMD EPYC).", "RPBE single point of a molecule in our DFT code, with a search for lower electronic states, 2 runs (3 to 5 atoms): 6 to 14 s each on 8 vCPUs (AMD EPYC).", "HSE06-D3(BJ) single point of a molecule in our DFT code, with a search for lower electronic states, 2 runs (3 to 5 atoms): 12 to 16 s each on 8 vCPUs (AMD EPYC).", "ωB97M-V single point of a molecule in our DFT code, with a search for lower electronic states, 2 runs (3 to 5 atoms): 34 to 46 s each on 8 vCPUs (AMD EPYC).", "rev-vdW-DF2 single points on 4 structures in our DFT code, with a search for lower electronic states (179 atoms): 375 s on 16 vCPUs (Intel Xeon).", "RPBE single points on 4 structures in our DFT code, with a search for lower electronic states (179 atoms): 202 s on 16 vCPUs (AMD EPYC).", "HSE06-D3(BJ) single points on 4 structures in our DFT code, with a search for lower electronic states (179 atoms): 80 s on one H200.", "ωB97M-V single points on 4 structures in our DFT code, with a search for lower electronic states (179 atoms): 138 s on one H200.", "r²SCAN+rVV10 force constants by finite differences in our DFT code, 5 runs (174 to 179 atoms): 834 to 1,973 s each on 16 vCPUs (AMD EPYC, Intel Xeon).", "r²SCAN+rVV10 force constants by finite differences in our DFT code, 2 runs (3 to 5 atoms): 35 to 86 s each on 8 vCPUs (AMD EPYC)."]}